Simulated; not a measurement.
{"formula": "Y2Pt4Al3Ge", "space_group": "P-4m2", "property": "electric field gradients and quadrupole couplings", "method": {"name": "r²SCAN", "program": "our DFT code", "known_error": "In our tests on 74 crystals, 83 quadrupole couplings of various elements lay typically 10% from the measured ones, and within 25% four times in five, though small ones can be far off."}, "notes": ["The gradients are for atoms at rest. Vzz is the tensor's principal value of largest size. A coupling is the size of eQVzz/h, for the isotope's tabulated quadrupole moment Q (Stone, IAEA, INDC(NDS)-0833, 2021). A site's number counts its element's sites in the structure's order. The gradients are calculated with harder PAW data than usual, which can change the gradients at elements other than Pt by about a tenth.", "Spin–orbit coupling is left out, which can move the gradients at and beside Pt. In our tests it moved some heavy elements' by next to nothing, and Bi's in Bi₂Se₃ by over half."], "caution": "Some of these results are doubtful; see the notes after them.", "values": {"sites": {"Y": {"Vzz_1e21_V_per_m2": 5.77, "asymmetry": 0.4}, "Al1": {"Vzz_1e21_V_per_m2": -1.84, "asymmetry": 0.0, "isotope": "27Al", "quadrupole_coupling_size_MHz": 6.52, "highest_NQR_line_MHz": 1.96}, "Al2": {"Vzz_1e21_V_per_m2": -1.67, "asymmetry": 0.11, "isotope": "27Al", "quadrupole_coupling_size_MHz": 5.91, "highest_NQR_line_MHz": 1.77}, "Ge": {"Vzz_1e21_V_per_m2": -1.24, "asymmetry": 0.0, "isotope": "73Ge", "quadrupole_coupling_size_MHz": 5.86, "highest_NQR_line_MHz": 0.977}}}, "structure": {"cell": {"a": 4.15, "c": 10.535}, "sites": [["Y", "2g", 0, 0.5, 0.2558], ["Pt", "1a", 0, 0, 0], ["Pt", "1b", 0.5, 0.5, 0], ["Pt", "2g", 0, 0.5, 0.637], ["Al", "1c", 0.5, 0.5, 0.5], ["Al", "2g", 0, 0.5, 0.8677], ["Ge", "1d", 0, 0, 0.5]], "relaxed_in": "r²SCAN", "starting_structure": "a calculated one from the Alexandria database"}, "ground_state": {"method": "r²SCAN", "program": "our DFT code", "energy_above_hull_meV_per_atom": 55, "magnetic_order": "none"}, "notes_on_the_results": {"notes": ["At Pt1, a coarser mesh of k-points changes the gradient by 19%.", "At Pt2, a coarser mesh of k-points changes the gradient by 9%.", "By Löwdin's projections, Pt1's d orbitals hold 9.01 electrons, and dxy + dx²−y² − (dxz + dyz)/2 − dz² is −0.08, with z along the axis of Vzz; Pt2's d orbitals hold 9.01 electrons, and dxy + dx²−y² − (dxz + dyz)/2 − dz² is −0.08, with z along the axis of Vzz; Pt3's d orbitals hold 9.02 electrons, and dxy + dx²−y² − (dxz + dyz)/2 − dz² is +0.02, with z along the axis of Vzz. These counts move charge from anions to cations, so they compare only between sites with like neighbours, and to about 0.03 electron. A positive imbalance makes Vzz more positive, but uneven p orbitals, which aren't counted, often outweigh it.", "The gradient at Pt1, Pt2 and Pt3 is what is left of large parts that cancel. In our repeats of gradients over 0.3 × 10²¹ V/m² that passed our other checks, our DFT code's and VASP's sizes differed by over a quarter at 3 of 36 sites of Pd and 12 of 55 of Pt.", "At Y, Al1, Al2 and Ge, a coarser mesh of k-points may change the gradient by up to a quarter, or by 0.04 × 10²¹ V/m² where it is small."]}, "run_times": {"this_property": ["Our DFT code, r²SCAN single point with electric field gradients (10 atoms, 2,250 k-points, 800 eV cutoff): 69 s on 16 vCPUs (AMD EPYC).", "Our DFT code, r²SCAN single point with electric field gradients (10 atoms, 968 k-points, 800 eV cutoff): 2.5 min on 4 vCPUs (AMD EPYC).", "Our DFT code, r²SCAN single point (10 atoms, 486 k-points): 25 s on 4 vCPUs (AMD EPYC).", "Together these used 30 vCPU-minutes."]}}